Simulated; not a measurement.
{"formula": "NdAl3Br12", "space_group": "P3_121", "property": "refractive index and optical absorption", "method": {"name": "r²SCAN+rVV10 by independent particles, moved to HSE06's gap, without excitons, local fields, phonons or spin–orbit coupling", "program": "our DFT code", "known_error": "We have no test with 4f electrons held in the core, and in our tests on 54 other crystals with direct gaps over 1.2 eV, it missed the refractive index measured below the gap by 3% on average."}, "notes": ["The onsets rest on HSE06's gap, which is too narrow in such halides, and leave out excitons, which lower a real edge and so take back part of that error. In our tests on five, that gap lay from 1.5 eV under the measured edge of absorption to 0.3 above it.", "The remaining notes are on the crystal's structure and ground state.", "Nd is calculated as trivalent, with its 4f electrons held in the core, so their moment and levels are left out. Its PAW file is pslibrary's, regenerated with an added f projector that was set by agreement with VASP.", "The gap in r²SCAN+rVV10 is usually too narrow, but the 4f levels that are left out, above all Pr's and Tb's, can really lie inside a wide gap, and make the real one narrower still."], "structure": {"cell": {"a": 10.277, "c": 18.317}, "sites": [["Nd", "3a", 0.274, 0, "1/3"], ["Al", "3b", 0.8944, 0, "5/6"], ["Al", "6c", 0.3108, 0.6795, 0.6085], ["Br", "6c", 0.0302, 0.7834, 0.0632], ["Br", "6c", 0.075, 0.8739, 0.4702], ["Br", "6c", 0.0783, 0.5039, 0.5527], ["Br", "6c", 0.1171, 0.417, 0.9796], ["Br", "6c", 0.2123, 0.4971, 0.2024], ["Br", "6c", 0.2366, 0.7009, 0.3778]], "relaxed_in": "r²SCAN+rVV10", "starting_structure": "a calculated one from the Materials Project"}, "values": {"refractive_index_at_long_wavelengths": 1.76, "electronic_permittivity": 3.11, "refractive_index_at_589_nm": 1.8, "birefringence_at_long_wavelengths": 0.001, "birefringence_at_589_nm": 0.002, "abbe_number": 32, "onset_of_direct_absorption_at_1_per_μm_eV": 4.64, "onset_above_band_gap_eV": 0.01, "onset_of_direct_absorption_at_10_per_μm_eV": 5.6, "direct_absorption_at_589_nm_per_μm": 0, "efficiency_of_an_ideal_solar_cell_0.5_μm_thick_by_direct_absorption_percent": 0.0}, "ground_state": {"method": "r²SCAN+rVV10", "program": "our DFT code", "energy_above_hull_meV_per_atom": 11, "magnetic_order_without_4f_moments": "none"}, "notes_on_the_results": {"notes": ["Every transition is moved up by 0.80 eV, which makes the least direct gap 4.64 eV, as in HSE06. That is also its band gap.", "The transition across r²SCAN+rVV10's least direct gap, at K, is weak: its Kane energy 2|p|²/m is 0.07 eV, as a mean over polarisations (0.06 across c and 0.09 along c). That is summed over the 3 transitions within about 0.03 eV of the lowest. The first transition at that point whose mean Kane energy is 1 eV or more lies 1.25 eV higher.", "The polarisations' onsets lie close together: their spread, from where one reaches 1 per μm to where all do, is 0.01 eV.", "Up to 12 eV, the mean ε₂, smoothed by 0.1 eV, has 5 peaks, of which the lowest in energy and the most prominent are 0.29 at 4.8 eV, 4.7 at 8.6 eV, 4.9 at 9.8 eV and 4.2 at 11.0 eV.", "Local fields would lower the index and the absorption most for light polarised perpendicular to its chains. The 4f electrons of Nd are held in the core, so every transition from or to them is missing, and the real crystal can absorb light below these onsets."]}, "run_times": {"this_property": ["Our DFT code, HSE06 single point with band energies (48 atoms, 4 k-points, bands at 4 k-points): 11 min on 32 vCPUs (AMD EPYC).", "Our DFT code, r²SCAN+rVV10 single point with independent-particle optics (48 atoms, 18 k-points, 454 bands, k·p interpolation between the k-points): 97 s on 16 vCPUs (AMD EPYC).", "Our DFT code, r²SCAN+rVV10 single point with independent-particle optics (48 atoms, 18 k-points, 1 k-point for the optics, 147 empty bands): 1.8 min on 16 vCPUs (AMD EPYC).", "Together these used 6.8 vCPU-hours."]}}